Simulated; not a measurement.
{"formula": "Ca3Ag2Ga4", "space_group": "C2/m", "property": "optical response and colour of a metal", "method": {"name": "r²SCAN", "program": "dft", "known_error": "In our tests on 21 metals, its reflectance near 633 nm missed the measured one by 4 percentage points in the median, but by 19 to 28 in copper, TiN and AuAl₂, and in an earlier test by 38 in VN."}, "notes": ["The spectrum is that of independent particles, without local fields or spin–orbit coupling. The free electrons' damping isn't calculated, but taken as 0.1 eV. The transitions between bands are smeared by 0.1 eV, and their lifetimes, which would smooth peaks and dips, are left out.", "A reflectance is a flat surface's at normal incidence, and the colour is that of its mirror reflection in daylight. They and ε are means over polarisations. The film is free-standing and has that mean ε, and the sunlight is AM1.5G. The sphere is far smaller than the wavelength, and a value for a range is a mean over photon energy.", "r²SCAN puts the filled d bands of Ag too high, so any transitions from them begin too low, in a true metal by some tenths of an eV.", "The lowest plasmon is taken as the first energy at which ε₁ rises through zero with an ε₂ under 2, or under 5 if that zero is sharp. The strongest peak of energy loss can lie far higher. Over 8 eV ε₁ often grazes zero, so the plasmon can be many eV wide, and another zero could have counted. Its energy hasn't been tested against measurement."], "structure": {"cell": {"a": 10.818, "b": 4.518, "c": 8.698, "beta": 113.13}, "sites": [["Ca", "2a", 0, 0, 0], ["Ca", "4i", 0.3204, 0, 0.3494], ["Ag", "4i", 0.4062, 0, 0.736], ["Ga", "4i", 0.0189, 0, 0.3629], ["Ga", "4i", 0.2559, 0, 0.9222]], "relaxed_in": "r²SCAN", "starting_structure": "a calculated one from the Alexandria database"}, "values": {"unscreened_plasma_energy_of_free_electrons_eV": 3.75, "least_unscreened_plasma_energy_over_polarisations_eV": 2.79, "polarisation_of_plasmon_and_onset": "in the direction in which the crystal conducts best", "lowest_plasmon_eV": 12.39, "interband_onset_eV": null, "reflectance_percent": {"450 nm": 60, "550 nm": 66, "633 nm": 66, "650 nm": 66}, "permittivity_at_633_nm": {"ε1": -11, "ε2": 26}, "interband_ε2": {"0.5 eV": 42, "0.75 eV": 32, "1 eV": 20, "1.25 eV": 19, "1.5 eV": 34, "2 eV": 24, "3 eV": 7.1, "5 eV": 5.9}, "plasmonic_quality_−ε1/ε2_at_633_nm": 0.41, "colour_CIELAB": {"L*": 85, "a*": -2, "b*": 5, "C*": 5}, "sunlight_absorbed_by_an_opaque_piece_percent": 39, "daylight_through_a_10_nm_film_percent": 22, "width_of_hyperbolic_range_eV": 0.0, "absorption_of_a_small_sphere_in_water_um2_per_um3": {"400 to 700 nm": 20, "700 to 1350 nm": 4.8}, "mean_interband_ε2_from_800_to_2500_nm": 27}, "ground_state": {"method": "r²SCAN", "program": "dft", "energy_above_hull_meV_per_atom": 22, "magnetic_order": "none"}, "notes_on_the_results": {"notes": ["The free electrons' plasma energy is 3.75 eV (4.3 along b, 4.0 at 9° from c and 2.8 nearly perpendicular to the bc plane). The plasmon is given for light polarised in the direction in which the crystal conducts best. That polarisation's ε₁ first rises through zero at 1.10 eV, but with an ε₂ of 20 that is too damped to count as a plasmon. The lowest zero that is sharp, or has little loss, is the plasmon at 12.39 eV.", "Up to 8 eV, the mean ε₂ of the transitions between bands has local peaks of 35 at 1.6 eV and 8.7 at 3.9 eV. For light polarised in the direction in which the crystal conducts best, the ε₂ of the transitions between bands is already over 1 at 0.3 eV, the lowest energy that is looked at, so no onset is given. A clear window, in which it stays under 1 just above the plasmon, is looked for only where the plasmon lies under 5 eV.", "At 633 nm, by axis, ε is −19 + 28i at 43° from a, −9.4 + 25i along b and −4.5 + 26i at 20° from c. Depending on the polarisation, the reflectance runs from 61 to 73%, a contrast of 11 points by the unrounded values.", "The absorption of a small sphere of it in water has no strong, clear peak between 0.5 and 5 eV, but rises to 88 μm² per μm³ by 5 eV. The sphere's plasmon needs ε₁ near −3.5 and a small ε₂.", "From 0.49 eV to 1.34 eV, ε₁ is negative for one polarisation and positive for another, and that is the widest of several such stretches. But to count as hyperbolic it has to be larger in size than ε₂ in both, and no such range is 0.05 eV wide. Within that stretch it comes nearest at 1.07 eV, where ε is −16 + 17i at 6° from c and 23 + 24i nearly perpendicular to the bc plane."]}, "run_times": {"this_property": ["r²SCAN single point with independent-particle optics (9 atoms, 375 k-points, 132 bands, k·p interpolation between the k-points): 48 s on 16 vCPUs (AMD EPYC)."]}}